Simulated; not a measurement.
{"formula": "NpSbBr6", "space_group": "C2", "property": "effective masses", "method": {"name": "r²SCAN+rVV10 without spin–orbit coupling or phonons, as the bare bands' conductivity masses, averaged over each edge's carriers at 300 K", "program": "The DFT code and BoltzTraP2 26.3.1"}, "notes": ["The layers lie in the ab plane.", "A carrier's mass is the harmonic mean over directions.", "The distance to the next band is the least at one k-point, among the states within 0.1 eV of the edge.", "The masses are averaged over magnetic domains.", "The moments are held in their order, which a real crystal may have lost at 300 K. Another order, even of nearly the same energy, can halve or double a heavy mass.", "Values are capped at 50 mₑ. A heavier mass is only rough, and the interpolation's noise can make it far too light.", "In reality an actinide's 5f bands are much changed by spin–orbit coupling and by correlation, which are left out, so the figures for any edge that is made of them are only a rough guide.", "The remaining notes are on the crystal's structure and ground state.", "A partly filled 5f shell has several states in r²SCAN, and a calculation can end in one that is up to 0.1 eV per atom above the lowest, with another gap and another ranking of the magnetic orders.", "The ground state's moments on neptunium are the spins alone, without the orbital moments that spin–orbit coupling brings. The real moments on neptunium, and their order, may be quite different, or they may vanish.", "r²SCAN puts the filled 5f levels of neptunium too high and the empty ones too low, so the real gap may be much wider than r²SCAN's, as it was by 1.5 to 2 eV in our tests of three dioxides.", "With spin–orbit coupling a gap in r²SCAN+rVV10 is usually too narrow, so it needn't be nearer the real one than the gap without.", "r²SCAN+rVV10 can choose the wrong magnetic order, or give one to a crystal that really has none."], "caution": "Some of these results are doubtful; see the notes after them.", "values": {"electron_mass_mₑ": 48, "electron_masses_by_direction_mₑ": {"at 13° from [101]": 32, "at 9° from [10−1]": "over 50", "along b": "over 50"}, "electron_mass_within_layers_mₑ": "over 50", "electron_density_of_states_mass_mₑ": 11, "effective_density_of_conduction_states_at_300_K_per_cm3": 9.1e+20, "distance_to_the_next_conduction_band_of_its_spin_eV": 0.05, "hole_mass_mₑ": "over 50", "hole_masses_by_direction_mₑ": {"along c": 30, "along b": "over 50", "normal to the bc plane": "over 50"}, "hole_mass_within_layers_mₑ": "over 50", "hole_density_of_states_mass_mₑ": 14, "effective_density_of_valence_states_at_300_K_per_cm3": 1.4e+21, "distance_to_the_next_valence_band_of_its_spin_eV": 0.1}, "structure": {"cell": {"a": 7.188, "b": 12.534, "c": 6.726, "beta": 110.87}, "sites": [["Np", "2a", 0, 0, 0], ["Sb", "2a", 0, 0.3319, 0], ["Br", "4c", 0.2375, 0.1712, 0.2584], ["Br", "4c", 0.2422, 0.3336, 0.7514], ["Br", "4c", 0.2517, 0.9923, 0.7456]], "relaxed_in": "r²SCAN+rVV10", "starting_structure": "a calculated one from the Open Quantum Materials Database"}, "ground_state": {"method": "r²SCAN+rVV10", "program": "dft", "energy_above_hull_meV_per_atom": 55, "magnetic_order": "antiferromagnetic", "kind_of_order_is_decided_in_this_method": false}, "notes_on_the_results": {"notes": ["Electrons: 31.9 mₑ at 13° from [101], 59 at 9° from [10−1] and 72 along b, with a harmonic mean of 48.2. Within the layers the mass runs from 52 mₑ along a to 72 along b, with a harmonic mean of 60. Their density-of-states mass, with all bands and valleys, is 10.9 mₑ. At the edge's own wavevector, the next band of its spin lies 0.15 eV higher. Among the states within 0.1 eV of the edge, that vertical distance falls to about 0.05 eV.", "Holes: 30.4 mₑ along c, 120 along b and 390 normal to the bc plane, with a harmonic mean of 69. Within the layers the mass runs from 120 mₑ along b to 140 along a, with a harmonic mean of 130. Their density-of-states mass, with all bands and valleys, is 14.3 mₑ. At the edge's own wavevector, the next band of its spin lies 0.18 eV lower. Among the states within 0.1 eV of the edge, that vertical distance falls to about 0.10 eV.", "The gap of these bands, 1.84 eV, is well under HSE06's, 3.18, so their edges may be other states than the real ones, or have other shapes.", "The magnetic cell is twice as large as the crystal's primitive cell. That folds the bands, so the next band can be the same one, brought from another wavevector.", "The remaining notes are on the crystal's structure and ground state.", "In its magnetic order, a distortion strains the crystal by up to 0.9% and shifts atoms by up to 0.04 Å, which is averaged out in the structure that is given.", "Its orders lie further apart than couplings of spins could put them, mostly by their fillings of the 5f orbitals, so the order is in doubt."], "on_the_method": {"known_error": "We have no test on magnets or on bands as narrow as its electrons' and holes', whose masses depend strongly on the functional, and whose real carriers often hop as small polarons."}}, "run_times": {"this_property": ["r²SCAN+rVV10 single point with band energies, 4 runs (16 atoms, 80 k-points, spin-polarised): from 4.7 min (bands at 88 k-points) to 12 min (bands at 320 k-points) on 16 vCPUs, summing to 30 min.", "BoltzTraP2, band interpolation and Boltzmann transport (16 atoms, 18 bands, 103 irreducible k-points): 4 s on 4 vCPUs (AMD EPYC).", "Together these used 7.9 vCPU-hours."]}}